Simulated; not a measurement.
{"material": "amorphous Al₀.₈Zn₀.₂O₁.₄ on 4H-SiC", "family": "amorphous insulators on GaN and silicon carbide", "design": {"channel": "4H-SiC", "host": "Al", "guest": "Zn", "share": 0.2, "nitrogen": 0}, "what": "one periodic stack of amorphous Al₀.₈Zn₀.₂O₁.₄ and 4H-SiC(0001), with two interfaces", "formula": "Al40Zn10C120H24O82Si120", "method": "Quenched from the melt with the learned potential PET-MAD, and partly relaxed in r²SCAN with the channel's inner planes held. The barriers use this stack's line-up, HSE06 edges for the channel, and dielectric-dependent PBE0 edges for the vibrating glass. The channel is two mirrored halves, whose backs are capped with hydrogen and face each other across a gap.", "check_against_measurements": {"summary": "Barriers for holes were compared with 18 photoemission values from three groups, mostly of simple oxides on GaN. A change of insulator within one group's values was 0.63 eV off, against 1.03 eV for predicting no change, but among the metal oxides alone it was hardly better than predicting no change. Barriers for electrons failed the same check (1.6 eV off, no better than no change), and oxynitrides, the interface's own dipole and the other properties are unchecked.", "properties": {"barrier for holes": {"bar": "missed, with an error in a change of 0.63 eV, where 0.5 was allowed and predicting no change gives 1.03", "least_change_taken_as_resolved": "0.65 eV"}}, "failed": {"barrier for electrons": "an error in a change of 1.63 eV, against a bar of 0.50 and 1.60 for predicting no change"}}, "known_limit": "Against 12 measured cases on GaN and SiC, ten of this method's conduction edges were within about 0.8 eV, as often high as low. MgO's was about 3 eV too low, and that of an oxide of Al and Ti 1.5 eV too high. So a change in the barrier for electrons between insulators was no better than predicting none.", "caveats": ["By our own rule, a cell is partly crystallised if its cations' strongest Bragg peak is over half a perfect crystal's. Glassy ones have 0.15 to 0.4 of it, and some lie between.", "The hybrid's gaps of these glasses can miss those of real films by about 2 eV either way. Silica's is 9.9 eV against a measured 8.9 (Afanas'ev and Stesmans, 2000), and MgO's barriers on GaN are 2.3 eV for holes and 0.1 for electrons, against a measured 1.2 and 2.8 (Supardan and colleagues, 2019)."], "against_photoemission": "This very pair wasn't compared. In the check's Al₂O₃ on 4H-SiC, the insulator's conduction edge over the channel's valence edge is 0.82 eV below one group's measured value, and the barrier for holes is 0.71 eV above one group's measured value. This design may miss by another amount.", "quench_ps": 13.8, "partly_crystallised": false, "strongest_bragg_peak_of_the_cations": 0.223, "barriers_ev": {"electrons": 0.129, "holes": 3.186}, "r2scan_gap_at_one_k_point_ev": 1.811, "largest_force_left_ev_angstrom": 0.087, "structure_from_learned_potential": {"lattice_angstrom": [[9.228, 5.328, 0.0], [-9.228, 5.328, 0.0], [0.0, 0.0, 45.247]], "sites_fractional": [["Si", 0.0034, 0.504, 0.6046], ["Si", 0.1606, 0.8325, 0.606], ["Si", 0.9961, 0.9946, 0.6044], ["Si", 0.1626, 0.3274, 0.6086], ["Si", 0.3314, 0.6761, 0.6074], ["Si", 0.3352, 0.1707, 0.606], ["Si", 0.5024, 0.5054, 0.6059], ["Si", 0.6658, 0.8355, 0.6033], ["Si", 0.5004, 0.9995, 0.6059], ["Si", 0.6638, 0.3327, 0.6046], ["Si", 0.8341, 0.6664, 0.6036], ["Si", 0.833, 0.1684, 0.6043], ["C", 0.1667, 0.6704, 0.5911], ["C", 0.3322, 0.0009, 0.5933], ["C", 0.1655, 0.1651, 0.5927], ["C", 0.3309, 0.5018, 0.5952], ["C", 0.4988, 0.8339, 0.5912], ["C", 0.4998, 0.3374, 0.5916], ["C", 0.6662, 0.6679, 0.5911], ["C", 0.8332, 0.0016, 0.5909], ["C", 0.665, 0.1674, 0.5915], ["C", 0.8324, 0.4977, 0.5914], ["C", 0.9987, 0.8327, 0.5901], ["C", 0.002, 0.3349, 0.5922], ["Si", 0.167, 0.6676, 0.5499], ["Si", 0.3328, 0.9999, 0.5507], ["Si", 0.1665, 0.1666, 0.5504], ["Si", 0.3324, 0.5003, 0.5513], ["Si", 0.4992, 0.8332, 0.5498], ["Si", 0.4999, 0.3342, 0.5498], ["Si", 0.6662, 0.6665, 0.5495], ["Si", 0.8334, 0.0003, 0.5495], ["Si", 0.6662, 0.1667, 0.5498], ["Si", 0.8332, 0.4993, 0.5497], ["Si", 0.0002, 0.8333, 0.5493], ["Si", 0.001, 0.3337, 0.5502], ["C", 0.1667, 0.5, 0.5362], ["C", 0.3333, 0.8333, 0.5362], ["C", 0.1667, 1.0, 0.5362], ["C", 0.3333, 0.3333, 0.5362], ["C", 0.5, 0.6667, 0.5362], ["C", 0.5, 0.1667, 0.5362], ["C", 0.6667, 0.5, 0.5362], ["C", 0.8333, 0.8333, 0.5362], ["C", 0.6667, 1.0, 0.5362], ["C", 0.8333, 0.3333, 0.5362], ["C", 0.0, 0.6667, 0.5362], ["C", 0.0, 0.1667, 0.5362], ["Si", 0.1667, 0.5, 0.4944], ["Si", 0.3333, 0.8333, 0.4944], ["Si", 0.1667, 1.0, 0.4944], ["Si", 0.3333, 0.3333, 0.4944], ["Si", 0.5, 0.6667, 0.4944], ["Si", 0.5, 0.1667, 0.4944], ["Si", 0.6667, 0.5, 0.4944], ["Si", 0.8333, 0.8333, 0.4944], ["Si", 0.6667, 1.0, 0.4944], ["Si", 0.8333, 0.3333, 0.4944], ["Si", 0.0, 0.6667, 0.4944], ["Si", 0.0, 0.1667, 0.4944], ["C", 0.1667, 0.6667, 0.4804], ["C", 0.3333, 0.0, 0.4804], ["C", 0.1667, 0.1667, 0.4804], ["C", 0.3333, 0.5, 0.4804], ["C", 0.5, 0.8333, 0.4804], ["C", 0.5, 0.3333, 0.4804], ["C", 0.6667, 0.6667, 0.4804], ["C", 0.8333, 0.0, 0.4804], ["C", 0.6667, 0.1667, 0.4804], ["C", 0.8333, 0.5, 0.4804], ["C", 0.0, 0.8333, 0.4804], ["C", 0.0, 0.3333, 0.4804], ["Si", 0.1667, 0.6667, 0.4387], ["Si", 0.3333, 0.0, 0.4387], ["Si", 0.1667, 0.1667, 0.4387], ["Si", 0.3333, 0.5, 0.4387], ["Si", 0.5, 0.8333, 0.4387], ["Si", 0.5, 0.3333, 0.4387], ["Si", 0.6667, 0.6667, 0.4387], ["Si", 0.8333, 0.0, 0.4387], ["Si", 0.6667, 0.1667, 0.4387], ["Si", 0.8333, 0.5, 0.4387], ["Si", 0.0, 0.8333, 0.4387], ["Si", 0.0, 0.3333, 0.4387], ["C", 1.0, 0.5, 0.4249], ["C", 0.1667, 0.8333, 0.4249], ["C", 0.0, 0.0, 0.4249], ["C", 0.1667, 0.3333, 0.4249], ["C", 0.3333, 0.6667, 0.4249], ["C", 0.3333, 0.1667, 0.4249], ["C", 0.5, 0.5, 0.4249], ["C", 0.6667, 0.8333, 0.4249], ["C", 0.5, 1.0, 0.4249], ["C", 0.6667, 0.3333, 0.4249], ["C", 0.8333, 0.6667, 0.4249], ["C", 0.8333, 0.1667, 0.4249], ["Si", 1.0, 0.5, 0.3831], ["Si", 0.1667, 0.8333, 0.3831], ["Si", 0.0, 0.0, 0.3831], ["Si", 0.1667, 0.3333, 0.3831], ["Si", 0.3333, 0.6667, 0.3831], ["Si", 0.3333, 0.1667, 0.3831], ["Si", 0.5, 0.5, 0.3831], ["Si", 0.6667, 0.8333, 0.3831], ["Si", 0.5, 1.0, 0.3831], ["Si", 0.6667, 0.3333, 0.3831], ["Si", 0.8333, 0.6667, 0.3831], ["Si", 0.8333, 0.1667, 0.3831], ["C", 0.1667, 0.6667, 0.3691], ["C", 0.3333, 0.0, 0.3691], ["C", 0.1667, 0.1667, 0.3691], ["C", 0.3333, 0.5, 0.3691], ["C", 0.5, 0.8333, 0.3691], ["C", 0.5, 0.3333, 0.3691], ["C", 0.6667, 0.6667, 0.3691], ["C", 0.8333, 0.0, 0.3691], ["C", 0.6667, 0.1667, 0.3691], ["C", 0.8333, 0.5, 0.3691], ["C", 0.0, 0.8333, 0.3691], ["C", 0.0, 0.3333, 0.3691], ["H", 0.1667, 0.6667, 0.3455], ["H", 0.3333, 0.0, 0.3455], ["H", 0.1667, 0.1667, 0.3455], ["H", 0.3333, 0.5, 0.3455], ["H", 0.5, 0.8333, 0.3455], ["H", 0.5, 0.3333, 0.3455], ["H", 0.6667, 0.6667, 0.3455], ["H", 0.8333, 0.0, 0.3455], ["H", 0.6667, 0.1667, 0.3455], ["H", 0.8333, 0.5, 0.3455], ["H", 0.0, 0.8333, 0.3455], ["H", 0.0, 0.3333, 0.3455], ["Si", 0.0005, 0.5021, 0.001], ["Si", 0.1745, 0.8357, 0.9994], ["Si", 0.002, 0.0087, 0.9975], ["Si", 0.1695, 0.3374, 0.9999], ["Si", 0.336, 0.6721, 0.0007], ["Si", 0.3341, 0.1672, 0.9992], ["Si", 0.5085, 0.5037, 0.9973], ["Si", 0.6675, 0.8371, 0.9993], ["Si", 0.5043, 0.0092, 0.9996], ["Si", 0.6709, 0.34, 0.0011], ["Si", 0.8385, 0.6723, 0.9986], ["Si", 0.838, 0.1704, 0.0004], ["C", 0.1683, 0.6677, 0.0148], ["C", 0.337, 0.0041, 0.0141], ["C", 0.169, 0.1713, 0.0131], ["C", 0.339, 0.5036, 0.012], ["C", 0.5014, 0.8392, 0.0134], ["C", 0.5016, 0.3358, 0.0131], ["C", 0.6698, 0.6706, 0.0131], ["C", 0.8347, 0.0023, 0.0135], ["C", 0.6716, 0.1728, 0.0141], ["C", 0.836, 0.5051, 0.0143], ["C", 0.0055, 0.8403, 0.0114], ["C", 0.0038, 0.3359, 0.0144], ["Si", 0.1669, 0.667, 0.0559], ["Si", 0.334, 0.0007, 0.0555], ["Si", 0.1667, 0.1673, 0.0552], ["Si", 0.3346, 0.5003, 0.055], ["Si", 0.5, 0.8345, 0.0554], ["Si", 0.5001, 0.3339, 0.0552], ["Si", 0.6671, 0.6671, 0.0549], ["Si", 0.8337, 0.0001, 0.0553], ["Si", 0.6673, 0.1677, 0.0558], ["Si", 0.8337, 0.501, 0.0558], ["Si", 0.0008, 0.8348, 0.0544], ["Si", 0.0008, 0.3335, 0.0558], ["C", 0.1667, 0.5, 0.0694], ["C", 0.3333, 0.8333, 0.0694], ["C", 0.1667, 1.0, 0.0694], ["C", 0.3333, 0.3333, 0.0694], ["C", 0.5, 0.6667, 0.0694], ["C", 0.5, 0.1667, 0.0694], ["C", 0.6667, 0.5, 0.0694], ["C", 0.8333, 0.8333, 0.0694], ["C", 0.6667, 1.0, 0.0694], ["C", 0.8333, 0.3333, 0.0694], ["C", 0.0, 0.6667, 0.0694], ["C", 0.0, 0.1667, 0.0694], ["Si", 0.1667, 0.5, 0.1113], ["Si", 0.3333, 0.8333, 0.1113], ["Si", 0.1667, 1.0, 0.1113], ["Si", 0.3333, 0.3333, 0.1113], ["Si", 0.5, 0.6667, 0.1113], ["Si", 0.5, 0.1667, 0.1113], ["Si", 0.6667, 0.5, 0.1113], ["Si", 0.8333, 0.8333, 0.1113], ["Si", 0.6667, 1.0, 0.1113], ["Si", 0.8333, 0.3333, 0.1113], ["Si", 0.0, 0.6667, 0.1113], ["Si", 0.0, 0.1667, 0.1113], ["C", 0.1667, 0.6667, 0.1252], ["C", 0.3333, 0.0, 0.1252], ["C", 0.1667, 0.1667, 0.1252], ["C", 0.3333, 0.5, 0.1252], ["C", 0.5, 0.8333, 0.1252], ["C", 0.5, 0.3333, 0.1252], ["C", 0.6667, 0.6667, 0.1252], ["C", 0.8333, 0.0, 0.1252], ["C", 0.6667, 0.1667, 0.1252], ["C", 0.8333, 0.5, 0.1252], ["C", 0.0, 0.8333, 0.1252], ["C", 0.0, 0.3333, 0.1252], ["Si", 0.1667, 0.6667, 0.167], ["Si", 0.3333, 0.0, 0.167], ["Si", 0.1667, 0.1667, 0.167], ["Si", 0.3333, 0.5, 0.167], ["Si", 0.5, 0.8333, 0.167], ["Si", 0.5, 0.3333, 0.167], ["Si", 0.6667, 0.6667, 0.167], ["Si", 0.8333, 0.0, 0.167], ["Si", 0.6667, 0.1667, 0.167], ["Si", 0.8333, 0.5, 0.167], ["Si", 0.0, 0.8333, 0.167], ["Si", 0.0, 0.3333, 0.167], ["C", 1.0, 0.5, 0.1807], ["C", 0.1667, 0.8333, 0.1807], ["C", 0.0, 0.0, 0.1807], ["C", 0.1667, 0.3333, 0.1807], ["C", 0.3333, 0.6667, 0.1807], ["C", 0.3333, 0.1667, 0.1807], ["C", 0.5, 0.5, 0.1807], ["C", 0.6667, 0.8333, 0.1807], ["C", 0.5, 1.0, 0.1807], ["C", 0.6667, 0.3333, 0.1807], ["C", 0.8333, 0.6667, 0.1807], ["C", 0.8333, 0.1667, 0.1807], ["Si", 1.0, 0.5, 0.2226], ["Si", 0.1667, 0.8333, 0.2226], ["Si", 0.0, 0.0, 0.2226], ["Si", 0.1667, 0.3333, 0.2226], ["Si", 0.3333, 0.6667, 0.2226], ["Si", 0.3333, 0.1667, 0.2226], ["Si", 0.5, 0.5, 0.2226], ["Si", 0.6667, 0.8333, 0.2226], ["Si", 0.5, 1.0, 0.2226], ["Si", 0.6667, 0.3333, 0.2226], ["Si", 0.8333, 0.6667, 0.2226], ["Si", 0.8333, 0.1667, 0.2226], ["C", 0.1667, 0.6667, 0.2365], ["C", 0.3333, 0.0, 0.2365], ["C", 0.1667, 0.1667, 0.2365], ["C", 0.3333, 0.5, 0.2365], ["C", 0.5, 0.8333, 0.2365], ["C", 0.5, 0.3333, 0.2365], ["C", 0.6667, 0.6667, 0.2365], ["C", 0.8333, 0.0, 0.2365], ["C", 0.6667, 0.1667, 0.2365], ["C", 0.8333, 0.5, 0.2365], ["C", 0.0, 0.8333, 0.2365], ["C", 0.0, 0.3333, 0.2365], ["H", 0.1667, 0.6667, 0.2602], ["H", 0.3333, 0.0, 0.2602], ["H", 0.1667, 0.1667, 0.2602], ["H", 0.3333, 0.5, 0.2602], ["H", 0.5, 0.8333, 0.2602], ["H", 0.5, 0.3333, 0.2602], ["H", 0.6667, 0.6667, 0.2602], ["H", 0.8333, 0.0, 0.2602], ["H", 0.6667, 0.1667, 0.2602], ["H", 0.8333, 0.5, 0.2602], ["H", 0.0, 0.8333, 0.2602], ["H", 0.0, 0.3333, 0.2602], ["O", 0.1787, 0.2551, 0.8458], ["O", 0.1604, 0.3482, 0.9614], ["O", 0.1781, 0.5996, 0.8059], ["O", 0.2711, 0.8934, 0.8162], ["O", 0.1627, 0.5483, 0.6897], ["O", 0.2972, 0.8395, 0.6881], ["O", 0.6958, 0.8715, 0.8489], ["Al", 0.4383, 0.1552, 0.7792], ["Al", 0.8949, 0.9584, 0.7867], ["O", 0.6301, 0.8667, 0.743], ["Al", 0.1313, 0.8499, 0.8827], ["O", 0.9367, 0.0115, 0.8692], ["Al", 0.0519, 0.1854, 0.9382], ["O", 0.6721, 0.3656, 0.8569], ["O", 0.0373, 0.3926, 0.7384], ["O", 0.8321, 0.1655, 0.6403], ["Al", 0.8689, 0.2816, 0.8914], ["O", 0.1849, 0.3183, 0.7859], ["O", 0.195, 0.0174, 0.8629], ["Al", 0.7178, 0.3562, 0.7743], ["Al", 0.5924, 0.7405, 0.8222], ["Al", 0.9751, 0.6689, 0.7462], ["Al", 0.5148, 0.3848, 0.7221], ["Al", 0.1835, 0.5606, 0.728], ["O", 0.6653, 0.8348, 0.6398], ["Zn", 0.838, 0.0085, 0.661], ["O", 0.1978, 0.7478, 0.8641], ["Zn", 0.565, 0.4398, 0.8291], ["O", 0.5882, 0.5739, 0.7291], ["O", 0.8983, 0.7725, 0.7344], ["O", 0.6494, 0.329, 0.6418], ["O", 0.8518, 0.3344, 0.6861], ["O", 0.6535, 0.4493, 0.6914], ["O", 0.1325, 0.8189, 0.642], ["Al", 0.7977, 0.8089, 0.8746], ["Al", 0.1208, 0.1281, 0.8758], ["Al", 0.8319, 0.0512, 0.8442], ["Al", 1.0, 0.5518, 0.8061], ["Al", 0.5545, 0.3523, 0.8885], ["O", 0.8889, 0.3875, 0.7893], ["O", 0.9415, 0.7544, 0.8836], ["O", 0.3843, 0.2954, 0.6944], ["Zn", 0.1975, 0.1566, 0.6727], ["O", 0.8972, 0.0976, 0.808], ["O", 0.7607, 0.7826, 0.7986], ["Al", 0.4583, 0.8617, 0.672], ["Al", 0.5189, 0.6979, 0.7286], ["O", 0.251, 0.9208, 0.9133], ["Al", 0.1749, 0.1862, 0.8092], ["O", 0.8324, 0.656, 0.9629], ["O", 0.4683, 0.8596, 0.917], ["O", 0.5243, 0.5158, 0.6439], ["O", 0.1475, 0.7001, 0.7402], ["Al", 0.3346, 0.0487, 0.8387], ["Al", 0.7023, 0.0297, 0.7243], ["Al", 0.5071, 0.3507, 0.6627], ["O", 0.0727, 0.9923, 0.8], ["O", 0.8351, 0.1784, 0.9641], ["O", 0.4559, 0.1942, 0.908], ["O", 0.4605, 0.7854, 0.8152], ["Zn", 0.5083, 0.0401, 0.8974], ["O", 0.5228, 0.0359, 0.9635], ["O", 0.6882, 0.7714, 0.9047], ["O", 0.9497, 0.0416, 0.7529], ["Al", 0.2952, 0.7411, 0.8304], ["O", 0.5033, 0.7236, 0.6887], ["Al", 0.1571, 0.8928, 0.7888], ["O", 0.5129, 0.9987, 0.6417], ["O", 0.6989, 0.492, 0.795], ["O", 0.3278, 0.7108, 0.6427], ["Al", 0.6559, 0.2101, 0.8381], ["O", 0.147, 0.3015, 0.6448], ["Al", 0.7643, 0.6249, 0.7117], ["O", 0.9806, 0.6731, 0.6867], ["Al", 0.328, 0.4414, 0.8507], ["Al", 0.6148, 0.6905, 0.665], ["Al", 0.5974, 0.8146, 0.9288], ["O", 0.4515, 0.539, 0.8195], ["O", 0.533, 0.2911, 0.7525], ["O", 0.3247, 0.1599, 0.9637], ["O", 0.2577, 0.5484, 0.8602], ["O", 0.6577, 0.84, 0.9638], ["O", 0.5308, 0.501, 0.9612], ["Al", 0.8368, 0.5591, 0.872], ["Al", 0.1524, 0.6857, 0.6682], ["O", 0.3541, 0.2003, 0.642], ["Zn", 0.0396, 0.3708, 0.6679], ["O", 0.7988, 0.1917, 0.855], ["O", 0.0053, 0.4964, 0.9651], ["O", 0.7076, 0.1899, 0.9116], ["O", 0.1672, 0.1463, 0.9133], ["Al", 0.9365, 0.9526, 0.7198], ["O", 0.4426, 0.3944, 0.8683], ["O", 0.1895, 0.621, 0.9183], ["O", 0.4938, 0.0747, 0.8543], ["O", 0.3473, 0.1798, 0.8107], ["O", 0.8391, 0.6656, 0.6392], ["O", 0.6023, 0.1997, 0.7995], ["O", 0.0033, 0.0391, 0.9621], ["O", 0.705, 0.4927, 0.9067], ["O", 0.2932, 0.9986, 0.7612], ["Al", 0.298, 0.8015, 0.9367], ["O", 0.0701, 0.9748, 0.6926], ["O", 0.9963, 0.7126, 0.7852], ["O", 0.8486, 0.038, 0.7017], ["O", 0.7448, 0.196, 0.743], ["O", 0.7277, 0.6469, 0.8486], ["O", 0.3462, 0.5962, 0.7449], ["O", 0.7799, 0.7539, 0.6843], ["Al", 0.8689, 0.3523, 0.7245], ["Zn", 0.3062, 0.5316, 0.7872], ["Al", 0.1584, 0.511, 0.9495], ["Al", 0.9742, 0.8165, 0.6648], ["Al", 0.6855, 0.1871, 0.9499], ["Zn", 0.6793, 0.1692, 0.6663], ["O", 0.2016, 0.8324, 0.9646], ["Al", 0.1415, 0.5779, 0.8818], ["Zn", 0.9837, 0.2648, 0.7744], ["O", 0.9475, 0.4704, 0.8821], ["O", 0.0065, 0.2653, 0.9084], ["Zn", 0.8386, 0.4951, 0.6646], ["O", 0.5853, 0.0148, 0.6948], ["O", 0.3241, 0.6651, 0.9638], ["O", 0.0166, 0.5186, 0.6408], ["O", 0.9248, 0.6011, 0.8346], ["Al", 0.8175, 0.6582, 0.8129], ["Al", 0.6893, 0.5111, 0.9456], ["O", 0.9802, 0.9698, 0.6405], ["Al", 0.2941, 0.0981, 0.9283], ["O", 0.6794, 0.3447, 0.9633], ["O", 0.8264, 0.4912, 0.7387], ["Zn", 0.2826, 0.9007, 0.725]]}, "structure_after_r2scan": {"lattice_angstrom": [[9.228, 5.328, 0.0], [-9.228, 5.328, 0.0], [0.0, 0.0, 45.247]], "sites_fractional": [["Si", 0.0018, 0.501, 0.6048], ["Si", 0.1597, 0.8297, 0.6062], ["Si", 0.9959, 0.9923, 0.6049], ["Si", 0.1612, 0.3243, 0.6088], ["Si", 0.33, 0.6724, 0.6074], ["Si", 0.3335, 0.1676, 0.606], ["Si", 0.5008, 0.5022, 0.6061], ["Si", 0.6641, 0.8324, 0.6039], ["Si", 0.4985, 0.9963, 0.6062], ["Si", 0.6623, 0.33, 0.605], ["Si", 0.8326, 0.6643, 0.6042], ["Si", 0.8319, 0.1657, 0.6048], ["C", 0.1654, 0.6675, 0.5913], ["C", 0.331, 0.9983, 0.5934], ["C", 0.1644, 0.1626, 0.5927], ["C", 0.3298, 0.4992, 0.5954], ["C", 0.4977, 0.8315, 0.5914], ["C", 0.4986, 0.3348, 0.5918], ["C", 0.665, 0.6656, 0.5914], ["C", 0.8322, 0.999, 0.5914], ["C", 0.6639, 0.1648, 0.5919], ["C", 0.831, 0.4957, 0.5918], ["C", 0.9977, 0.8305, 0.5904], ["C", 0.0005, 0.3323, 0.5924], ["Si", 0.1668, 0.6672, 0.55], ["Si", 0.3325, 0.9993, 0.5507], ["Si", 0.1662, 0.166, 0.5505], ["Si", 0.3322, 0.4998, 0.5513], ["Si", 0.499, 0.8328, 0.5499], ["Si", 0.4998, 0.3339, 0.5499], ["Si", 0.666, 0.6662, 0.5497], ["Si", 0.8333, 0.9998, 0.5497], ["Si", 0.6661, 0.1663, 0.55], ["Si", 0.8329, 0.4989, 0.5499], ["Si", 1.0, 0.8329, 0.5495], ["Si", 0.0007, 0.3333, 0.5503], ["C", 0.1667, 0.5, 0.5362], ["C", 0.3333, 0.8333, 0.5362], ["C", 0.1667, 1.0, 0.5362], ["C", 0.3333, 0.3333, 0.5362], ["C", 0.5, 0.6667, 0.5362], ["C", 0.5, 0.1667, 0.5362], ["C", 0.6667, 0.5, 0.5362], ["C", 0.8333, 0.8333, 0.5362], ["C", 0.6667, 1.0, 0.5362], ["C", 0.8333, 0.3333, 0.5362], ["C", 0.0, 0.6667, 0.5362], ["C", 0.0, 0.1667, 0.5362], ["Si", 0.1667, 0.5, 0.4944], ["Si", 0.3333, 0.8333, 0.4944], ["Si", 0.1667, 1.0, 0.4944], ["Si", 0.3333, 0.3333, 0.4944], ["Si", 0.5, 0.6667, 0.4944], ["Si", 0.5, 0.1667, 0.4944], ["Si", 0.6667, 0.5, 0.4944], ["Si", 0.8333, 0.8333, 0.4944], ["Si", 0.6667, 1.0, 0.4944], ["Si", 0.8333, 0.3333, 0.4944], ["Si", 0.0, 0.6667, 0.4944], ["Si", 0.0, 0.1667, 0.4944], ["C", 0.1667, 0.6667, 0.4804], ["C", 0.3333, 0.0, 0.4804], ["C", 0.1667, 0.1667, 0.4804], ["C", 0.3333, 0.5, 0.4804], ["C", 0.5, 0.8333, 0.4804], ["C", 0.5, 0.3333, 0.4804], ["C", 0.6667, 0.6667, 0.4804], ["C", 0.8333, 0.0, 0.4804], ["C", 0.6667, 0.1667, 0.4804], ["C", 0.8333, 0.5, 0.4804], ["C", 0.0, 0.8333, 0.4804], ["C", 0.0, 0.3333, 0.4804], ["Si", 0.1667, 0.6667, 0.4387], ["Si", 0.3333, 0.0, 0.4387], ["Si", 0.1667, 0.1667, 0.4387], ["Si", 0.3333, 0.5, 0.4387], ["Si", 0.5, 0.8333, 0.4387], ["Si", 0.5, 0.3333, 0.4387], ["Si", 0.6667, 0.6667, 0.4387], ["Si", 0.8333, 0.0, 0.4387], ["Si", 0.6667, 0.1667, 0.4387], ["Si", 0.8333, 0.5, 0.4387], ["Si", 0.0, 0.8333, 0.4387], ["Si", 0.0, 0.3333, 0.4387], ["C", 1.0, 0.5, 0.4249], ["C", 0.1667, 0.8333, 0.4249], ["C", 0.0, 0.0, 0.4249], ["C", 0.1667, 0.3333, 0.4249], ["C", 0.3333, 0.6667, 0.4249], ["C", 0.3333, 0.1667, 0.4249], ["C", 0.5, 0.5, 0.4249], ["C", 0.6667, 0.8333, 0.4249], ["C", 0.5, 1.0, 0.4249], ["C", 0.6667, 0.3333, 0.4249], ["C", 0.8333, 0.6667, 0.4249], ["C", 0.8333, 0.1667, 0.4249], ["Si", 1.0, 0.5, 0.3831], ["Si", 0.1667, 0.8333, 0.3831], ["Si", 0.0, 0.0, 0.3831], ["Si", 0.1667, 0.3333, 0.3831], ["Si", 0.3333, 0.6667, 0.3831], ["Si", 0.3333, 0.1667, 0.3831], ["Si", 0.5, 0.5, 0.3831], ["Si", 0.6667, 0.8333, 0.3831], ["Si", 0.5, 1.0, 0.3831], ["Si", 0.6667, 0.3333, 0.3831], ["Si", 0.8333, 0.6667, 0.3831], ["Si", 0.8333, 0.1667, 0.3831], ["C", 0.1667, 0.6667, 0.3691], ["C", 0.3333, 0.0, 0.3691], ["C", 0.1667, 0.1667, 0.3691], ["C", 0.3333, 0.5, 0.3691], ["C", 0.5, 0.8333, 0.3691], ["C", 0.5, 0.3333, 0.3691], ["C", 0.6667, 0.6667, 0.3691], ["C", 0.8333, 0.0, 0.3691], ["C", 0.6667, 0.1667, 0.3691], ["C", 0.8333, 0.5, 0.3691], ["C", 0.0, 0.8333, 0.3691], ["C", 0.0, 0.3333, 0.3691], ["H", 0.1667, 0.6667, 0.3455], ["H", 0.3333, 0.0, 0.3455], ["H", 0.1667, 0.1667, 0.3455], ["H", 0.3333, 0.5, 0.3455], ["H", 0.5, 0.8333, 0.3455], ["H", 0.5, 0.3333, 0.3455], ["H", 0.6667, 0.6667, 0.3455], ["H", 0.8333, 0.0, 0.3455], ["H", 0.6667, 0.1667, 0.3455], ["H", 0.8333, 0.5, 0.3455], ["H", 0.0, 0.8333, 0.3455], ["H", 0.0, 0.3333, 0.3455], ["Si", 0.9991, 0.4993, 0.0014], ["Si", 0.1735, 0.8332, 0.9996], ["Si", 0.9998, 0.0043, 0.9983], ["Si", 0.167, 0.3328, 0.0002], ["Si", 0.334, 0.6683, 0.0012], ["Si", 0.3321, 0.1638, 0.9994], ["Si", 0.507, 0.5009, 0.9976], ["Si", 0.6662, 0.8342, 0.9997], ["Si", 0.5022, 0.0054, 0.0], ["Si", 0.6692, 0.3363, 0.0012], ["Si", 0.8363, 0.6683, 0.9986], ["Si", 0.8357, 0.1675, 0.0007], ["C", 0.167, 0.6655, 0.015], ["C", 0.3354, 0.0015, 0.0143], ["C", 0.1676, 0.1681, 0.0134], ["C", 0.3371, 0.5001, 0.012], ["C", 0.4999, 0.8358, 0.0135], ["C", 0.5, 0.3327, 0.0131], ["C", 0.6687, 0.6682, 0.0132], ["C", 0.8331, 0.9997, 0.0137], ["C", 0.6696, 0.1698, 0.0143], ["C", 0.8343, 0.5019, 0.0144], ["C", 0.0039, 0.8366, 0.0114], ["C", 0.0022, 0.3329, 0.0145], ["Si", 0.1667, 0.6666, 0.056], ["Si", 0.3337, 0.0002, 0.0555], ["Si", 0.1665, 0.1668, 0.0553], ["Si", 0.3343, 0.4996, 0.055], ["Si", 0.4996, 0.8339, 0.0554], ["Si", 0.4998, 0.3332, 0.0552], ["Si", 0.667, 0.6667, 0.055], ["Si", 0.8333, 0.9996, 0.0553], ["Si", 0.6669, 0.1672, 0.0558], ["Si", 0.8334, 0.5004, 0.0558], ["Si", 0.0005, 0.834, 0.0545], ["Si", 0.0004, 0.3328, 0.0559], ["C", 0.1667, 0.5, 0.0694], ["C", 0.3333, 0.8333, 0.0694], ["C", 0.1667, 1.0, 0.0694], ["C", 0.3333, 0.3333, 0.0694], ["C", 0.5, 0.6667, 0.0694], ["C", 0.5, 0.1667, 0.0694], ["C", 0.6667, 0.5, 0.0694], ["C", 0.8333, 0.8333, 0.0694], ["C", 0.6667, 1.0, 0.0694], ["C", 0.8333, 0.3333, 0.0694], ["C", 0.0, 0.6667, 0.0694], ["C", 0.0, 0.1667, 0.0694], ["Si", 0.1667, 0.5, 0.1113], ["Si", 0.3333, 0.8333, 0.1113], ["Si", 0.1667, 1.0, 0.1113], ["Si", 0.3333, 0.3333, 0.1113], ["Si", 0.5, 0.6667, 0.1113], ["Si", 0.5, 0.1667, 0.1113], ["Si", 0.6667, 0.5, 0.1113], ["Si", 0.8333, 0.8333, 0.1113], ["Si", 0.6667, 1.0, 0.1113], ["Si", 0.8333, 0.3333, 0.1113], ["Si", 0.0, 0.6667, 0.1113], ["Si", 0.0, 0.1667, 0.1113], ["C", 0.1667, 0.6667, 0.1252], ["C", 0.3333, 0.0, 0.1252], ["C", 0.1667, 0.1667, 0.1252], ["C", 0.3333, 0.5, 0.1252], ["C", 0.5, 0.8333, 0.1252], ["C", 0.5, 0.3333, 0.1252], ["C", 0.6667, 0.6667, 0.1252], ["C", 0.8333, 0.0, 0.1252], ["C", 0.6667, 0.1667, 0.1252], ["C", 0.8333, 0.5, 0.1252], ["C", 0.0, 0.8333, 0.1252], ["C", 0.0, 0.3333, 0.1252], ["Si", 0.1667, 0.6667, 0.167], ["Si", 0.3333, 0.0, 0.167], ["Si", 0.1667, 0.1667, 0.167], ["Si", 0.3333, 0.5, 0.167], ["Si", 0.5, 0.8333, 0.167], ["Si", 0.5, 0.3333, 0.167], ["Si", 0.6667, 0.6667, 0.167], ["Si", 0.8333, 0.0, 0.167], ["Si", 0.6667, 0.1667, 0.167], ["Si", 0.8333, 0.5, 0.167], ["Si", 0.0, 0.8333, 0.167], ["Si", 0.0, 0.3333, 0.167], ["C", 1.0, 0.5, 0.1807], ["C", 0.1667, 0.8333, 0.1807], ["C", 0.0, 0.0, 0.1807], ["C", 0.1667, 0.3333, 0.1807], ["C", 0.3333, 0.6667, 0.1807], ["C", 0.3333, 0.1667, 0.1807], ["C", 0.5, 0.5, 0.1807], ["C", 0.6667, 0.8333, 0.1807], ["C", 0.5, 1.0, 0.1807], ["C", 0.6667, 0.3333, 0.1807], ["C", 0.8333, 0.6667, 0.1807], ["C", 0.8333, 0.1667, 0.1807], ["Si", 1.0, 0.5, 0.2226], ["Si", 0.1667, 0.8333, 0.2226], ["Si", 0.0, 0.0, 0.2226], ["Si", 0.1667, 0.3333, 0.2226], ["Si", 0.3333, 0.6667, 0.2226], ["Si", 0.3333, 0.1667, 0.2226], ["Si", 0.5, 0.5, 0.2226], ["Si", 0.6667, 0.8333, 0.2226], ["Si", 0.5, 1.0, 0.2226], ["Si", 0.6667, 0.3333, 0.2226], ["Si", 0.8333, 0.6667, 0.2226], ["Si", 0.8333, 0.1667, 0.2226], ["C", 0.1667, 0.6667, 0.2365], ["C", 0.3333, 0.0, 0.2365], ["C", 0.1667, 0.1667, 0.2365], ["C", 0.3333, 0.5, 0.2365], ["C", 0.5, 0.8333, 0.2365], ["C", 0.5, 0.3333, 0.2365], ["C", 0.6667, 0.6667, 0.2365], ["C", 0.8333, 0.0, 0.2365], ["C", 0.6667, 0.1667, 0.2365], ["C", 0.8333, 0.5, 0.2365], ["C", 0.0, 0.8333, 0.2365], ["C", 0.0, 0.3333, 0.2365], ["H", 0.1667, 0.6667, 0.2602], ["H", 0.3333, 0.0, 0.2602], ["H", 0.1667, 0.1667, 0.2602], ["H", 0.3333, 0.5, 0.2602], ["H", 0.5, 0.8333, 0.2602], ["H", 0.5, 0.3333, 0.2602], ["H", 0.6667, 0.6667, 0.2602], ["H", 0.8333, 0.0, 0.2602], ["H", 0.6667, 0.1667, 0.2602], ["H", 0.8333, 0.5, 0.2602], ["H", 0.0, 0.8333, 0.2602], ["H", 0.0, 0.3333, 0.2602], ["O", 0.1655, 0.227, 0.846], ["O", 0.1561, 0.3391, 0.9613], ["O", 0.1699, 0.5773, 0.8076], ["O", 0.2602, 0.8766, 0.816], ["O", 0.1563, 0.534, 0.6896], ["O", 0.2922, 0.8253, 0.6886], ["O", 0.6785, 0.8402, 0.8503], ["Al", 0.4268, 0.1346, 0.7792], ["Al", 0.8779, 0.9323, 0.7868], ["O", 0.6189, 0.8492, 0.7434], ["Al", 0.1248, 0.827, 0.8829], ["O", 0.9225, 0.981, 0.8693], ["Al", 0.0532, 0.1729, 0.9382], ["O", 0.6671, 0.342, 0.8576], ["O", 0.0286, 0.3746, 0.7385], ["O", 0.8311, 0.1621, 0.641], ["Al", 0.8617, 0.2579, 0.8912], ["O", 0.1672, 0.2934, 0.7864], ["O", 0.1823, 0.9934, 0.8633], ["Al", 0.7083, 0.3358, 0.775], ["Al", 0.5779, 0.7167, 0.8223], ["Al", 0.9644, 0.6465, 0.7467], ["Al", 0.5074, 0.3689, 0.7226], ["Al", 0.1743, 0.5416, 0.7278], ["O", 0.6621, 0.8296, 0.6405], ["Zn", 0.8388, 0.0051, 0.661], ["O", 0.1942, 0.7259, 0.8639], ["Zn", 0.5568, 0.4187, 0.8302], ["O", 0.578, 0.5576, 0.7306], ["O", 0.8902, 0.7529, 0.7351], ["O", 0.6467, 0.3251, 0.6422], ["O", 0.8426, 0.323, 0.6866], ["O", 0.6472, 0.4399, 0.6922], ["O", 0.1315, 0.813, 0.6423], ["Al", 0.7867, 0.7812, 0.8757], ["Al", 0.1051, 0.1028, 0.8767], ["Al", 0.8149, 0.02, 0.8449], ["Al", 0.9912, 0.5281, 0.8068], ["Al", 0.5493, 0.3291, 0.8891], ["O", 0.8776, 0.3632, 0.7904], ["O", 0.9353, 0.7298, 0.8845], ["O", 0.3783, 0.2827, 0.6947], ["Zn", 0.1934, 0.1423, 0.6725], ["O", 0.877, 0.0676, 0.8085], ["O", 0.7469, 0.7566, 0.7995], ["Al", 0.4531, 0.8511, 0.6718], ["Al", 0.5071, 0.6808, 0.729], ["O", 0.2456, 0.9024, 0.913], ["Al", 0.1595, 0.1611, 0.8093], ["O", 0.8285, 0.6492, 0.9631], ["O", 0.4649, 0.8443, 0.9179], ["O", 0.5221, 0.5106, 0.6442], ["O", 0.1376, 0.6799, 0.7406], ["Al", 0.3232, 0.0313, 0.839], ["Al", 0.6947, 0.0118, 0.7244], ["Al", 0.5017, 0.3439, 0.6628], ["O", 0.0569, 0.9683, 0.8001], ["O", 0.8309, 0.1749, 0.9645], ["O", 0.4504, 0.1736, 0.9092], ["O", 0.4519, 0.7683, 0.815], ["Zn", 0.5021, 0.0211, 0.8977], ["O", 0.5192, 0.0306, 0.9639], ["O", 0.681, 0.7466, 0.9065], ["O", 0.934, 0.0172, 0.7531], ["Al", 0.2878, 0.731, 0.8293], ["O", 0.4971, 0.7109, 0.6891], ["Al", 0.1437, 0.8723, 0.7888], ["O", 0.5088, 0.9925, 0.6421], ["O", 0.6884, 0.4688, 0.7962], ["O", 0.3254, 0.7039, 0.643], ["Al", 0.6461, 0.1865, 0.8383], ["O", 0.1436, 0.2949, 0.6449], ["Al", 0.7516, 0.6127, 0.7125], ["O", 0.9793, 0.6629, 0.6865], ["Al", 0.3164, 0.4114, 0.8516], ["Al", 0.6123, 0.6845, 0.6652], ["Al", 0.5917, 0.7963, 0.9297], ["O", 0.4384, 0.5165, 0.8205], ["O", 0.5235, 0.2723, 0.7528], ["O", 0.3193, 0.1523, 0.9639], ["O", 0.2462, 0.5097, 0.8648], ["O", 0.656, 0.8348, 0.9643], ["O", 0.5292, 0.498, 0.9615], ["Al", 0.83, 0.5359, 0.8724], ["Al", 0.1488, 0.6737, 0.668], ["O", 0.3512, 0.1941, 0.6421], ["Zn", 0.03, 0.359, 0.6672], ["O", 0.7855, 0.1633, 0.8555], ["O", 0.0052, 0.4928, 0.9658], ["O", 0.7016, 0.1749, 0.9116], ["O", 0.1622, 0.1258, 0.9136], ["Al", 0.9262, 0.9333, 0.7195], ["O", 0.4347, 0.3639, 0.8676], ["O", 0.1818, 0.6084, 0.9187], ["O", 0.4818, 0.0535, 0.8544], ["O", 0.3333, 0.1576, 0.8104], ["O", 0.8363, 0.6629, 0.6399], ["O", 0.5895, 0.1774, 0.7997], ["O", 0.9997, 0.0305, 0.9629], ["O", 0.6977, 0.4741, 0.9069], ["O", 0.2803, 0.9788, 0.7612], ["Al", 0.2932, 0.7878, 0.9373], ["O", 0.0657, 0.961, 0.6934], ["O", 0.9867, 0.6899, 0.7856], ["O", 0.8424, 0.0241, 0.702], ["O", 0.7397, 0.1766, 0.7438], ["O", 0.7212, 0.6215, 0.8499], ["O", 0.3355, 0.5769, 0.7455], ["O", 0.7741, 0.7452, 0.6859], ["Al", 0.8599, 0.3337, 0.7248], ["Zn", 0.2917, 0.5056, 0.7878], ["Al", 0.1548, 0.5019, 0.95], ["Al", 0.9747, 0.8077, 0.6649], ["Al", 0.6808, 0.1794, 0.95], ["Zn", 0.6719, 0.158, 0.6664], ["O", 0.2034, 0.831, 0.9648], ["Al", 0.1353, 0.5561, 0.8824], ["Zn", 0.9659, 0.2379, 0.7741], ["O", 0.9409, 0.4476, 0.8827], ["O", 0.9965, 0.2329, 0.9069], ["Zn", 0.8338, 0.4863, 0.6649], ["O", 0.58, 0.0017, 0.695], ["O", 0.3197, 0.6571, 0.9642], ["O", 0.0138, 0.5129, 0.6411], ["O", 0.9174, 0.579, 0.835], ["Al", 0.8077, 0.6347, 0.8138], ["Al", 0.6857, 0.5046, 0.9455], ["O", 0.9819, 0.9665, 0.6413], ["Al", 0.2881, 0.0783, 0.9294], ["O", 0.6764, 0.3386, 0.9634], ["O", 0.816, 0.4688, 0.7401], ["Zn", 0.2675, 0.8809, 0.7252]]}, "definitions": "The barrier for holes is the channel's valence edge less the insulator's, and that for electrons is the insulator's conduction edge less the channel's. By our own rule, the glass's valence edge passes over one filled level for every 20 anions, which in oxides usually puts it 0.2 to 0.7 eV under the highest, and with nitrogen can put it further. Its conduction edge passes over up to as many empty levels that are spread over fewer than ten atoms.", "run_times": ["r²SCAN and HSE06 on the channel's crystal (8 atoms): 8 s on 16 vCPUs (Intel Xeon).", "melt, quench and vibrations of the glass with PET-MAD, 6 runs (132 atoms): 2,350 to 3,470 s each on 4 vCPUs (AMD EPYC).", "r²SCAN relaxation of the glass in the DFT code, 6 runs (132 atoms): 108 to 522 s each on 16 vCPUs (AMD EPYC, Intel Xeon).", "levels of the glass in the DFT code, once with HSE06 and twice with dielectric-dependent PBE0, 6 runs (132 atoms): 245 to 534 s each on 16 vCPUs (AMD EPYC, Intel Xeon).", "melt and quench of the insulator on the channel with PET-MAD, 10 runs (300 atoms): 749 to 1,697 s each on 16 vCPUs (AMD EPYC, Intel Xeon).", "r²SCAN relaxation of the stack in the DFT code, 10 runs (396 atoms): 155 to 373 s each on 16 vCPUs (AMD EPYC, Intel Xeon)."]}